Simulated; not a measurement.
{"formula": "U4RhGa12", "space_group": "Im-3m", "property": "relaxed structure and formation energy", "method": {"name": "r²SCAN", "program": "dft", "known_error": "On compounds of Pa to Cm in our tests, with or without rVV10, it missed over 50 measured formation enthalpies by 0.07 to 0.08 eV per atom and 147 volumes by 2.2% on average."}, "notes": ["A learned potential took the relaxation's first steps, and DFT finished it. No distortion of lower symmetry was looked for, except any that an order of spins or orbitals brings, so the crystal may be unstable against one.", "The values with spin–orbit coupling rest on a further run, with no atom moved and the spins started along c. All the others leave it out. With Pa to Cm we haven't tested the coupling's effect on the formation energy, which can differ much between functionals.", "The hull is built from a list of measured and predicted phases of these elements, in the same method. Most of those were relaxed by a learned potential and then loosely by DFT, which in a few left the potential's cell as it was.", "In our tests the cohesive energies of 22 transition metals missed by 0.4 eV per atom on average, and a compound carries its elements' errors in proportion.", "In our tests the cohesive energies of Th to Cm missed by up to 1 eV per atom.", "The states at the Fermi level are averaged over about 0.1 eV.", "A label such as Ga1 counts that element's sites, in the structure's order.", "The formation energy is relative to α-U, fcc Rh and α-Ga.", "Our list of phases has no other structure of this formula, so none was compared.", "A partly filled 5f shell has several states in r²SCAN, and a calculation can end in one that is up to 0.1 eV per atom above the lowest, with another gap and another ranking of the magnetic orders. In our tests, r²SCAN's volumes for metals with moments on uranium ran from 4% too small to 7% too large.", "The moments on uranium are the spins alone, without the orbital moment, which opposes the spin and is usually as large or larger. The real moments on uranium, and their order, may be quite different, and in many such metals they vanish.", "Uranium has no stable isotope, so this crystal is radioactive.", "DFT can miss strong correlation in the 5f bands of uranium, so the real states at the Fermi level may be quite different.", "r²SCAN can give a metal moments that are too large, or that the real one lacks, and can choose the wrong order."], "structure": {"cell": {"a": 8.593}, "sites": [["U", "8c", 0.25, 0.25, 0.25], ["Rh", "2a", 0, 0, 0], ["Ga", "12d", 0.25, 0, 0.5], ["Ga", "12e", 0.2905, 0, 0]], "relaxed_in": "r²SCAN", "before_relaxation": {"source": "a calculated one from the Materials Project", "space_group": "Im-3m", "cell": {"a": 8.613}, "sites": [["U", "8c", 0.25, 0.25, 0.25], ["Rh", "2a", 0, 0, 0], ["Ga", "12d", 0.25, 0, 0.5], ["Ga", "12e", 0.291, 0, 0]]}}, "values": {"formation_energy_eV_per_atom": -0.496, "energy_above_hull_meV_per_atom": 0, "cohesive_energy_eV_per_atom": 4.11, "band_gap_eV": 0.0, "states_at_fermi_level_per_eV_per_atom": 0.28, "unenhanced_sommerfeld_coefficient_mJ_per_K2_per_mol_of_atoms": 0.66, "density_g_per_cm3": 9.9, "volume_Å3_per_atom": 18.67, "magnetic_order": "antiferromagnetic", "kind_of_order_is_decided_in_this_method": true, "net_moment_μB_per_formula_unit": 0.0, "formation_energy_with_spin_orbit_eV_per_atom": -0.493, "band_gap_with_spin_orbit_eV": 0.0, "states_at_fermi_level_with_spin_orbit_per_eV_per_atom": 0.33, "dimensions_of_bonding": 3, "is_polar": false, "nearest_neighbours_Å": {"Rh–Ga": 2.5, "Ga–Ga": 2.8, "U–Ga": 3.04}, "neighbours": {"U": "12 Ga (6 at 3.04 and 6 at 3.06 Å) [cuboctahedron]", "Rh": "6 Ga at 2.50 Å [octahedron]", "Ga1": "8 Ga (4 at 2.80 and 4 at 3.04 Å) and 4 U at 3.04 Å [cuboctahedron]", "Ga2": "1 Rh at 2.50 Å, 4 Ga at 2.80 Å and 4 U at 3.06 Å"}, "shortest_distances_of_other_pairs_Å": {"U–Rh": 3.72}, "lowest_mixture_of_other_formulas": [{"formula": "U2RhGa8", "space_group": "P4/mmm", "share_of_atoms": 0.647, "formation_energy_eV_per_atom": -0.493, "structure_is_by_analogy": true}, {"formula": "UGa2", "space_group": "P6/mmm", "share_of_atoms": 0.353, "formation_energy_eV_per_atom": -0.388, "structure_is_from": "the Materials Project"}], "energy_above_that_mixture_meV_per_atom": -40}, "notes_on_the_results": {"notes": ["The relaxed crystal is itself among the listed phases, one from the Materials Project, and the Materials Project or the COD lists a sample in its space group."]}, "run_times": {"relaxation_and_ground_state": ["r²SCAN single point, 3 runs (17 atoms): from 30 s (3×3×3 k-mesh, spin-polarised) to 70 s (6×6×6 k-mesh, spin-polarised, light settings) on 4 vCPUs (AMD EPYC), summing to 2.2 min.", "r²SCAN single point, 6 runs (spin-polarised): from 31 s to 1.8 min (both of those: 34 atoms, 108 k-points, light settings) on 16 vCPUs (AMD EPYC), summing to 6.2 min.", "r²SCAN relaxation, 2 runs (spin-polarised): 77 s (17 atoms, 5×5×5 k-mesh, 6 steps) and 2.0 min (34 atoms, 54 k-points, 4 steps) on 16 vCPUs (AMD EPYC).", "r²SCAN single point with band energies (34 atoms, 128 k-points, bands at 36 k-points, spin-polarised): 2.2 min on 16 vCPUs (AMD EPYC).", "r²SCAN single point with density of states (34 atoms, 32 k-points, 256-point k-mesh for the density of states, spin-polarised): 53 s on 16 vCPUs (AMD EPYC).", "r²SCAN+SOC single point with density of states (34 atoms, 32 k-points, 256-point k-mesh for the density of states): 35 min on 16 vCPUs (AMD EPYC).", "Together these used 13 vCPU-hours."]}}